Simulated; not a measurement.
{"formula": "Mg2CoRh5B2", "space_group": "P4/mbm", "property": "magnetocrystalline anisotropy and orbital moments", "method": {"name": "r²SCAN with spin–orbit coupling, in the projected form, by second variation, summed by tetrahedra, without the spins' canting", "program": "dft", "known_error": "On 20 ferromagnetic metals in our tests, given their measured structures and orders, it had the measured easy direction for 16 and the anisotropy constant within a factor of two for 10, but another order can reverse its sign. r²SCAN has no unique form for spins that can tilt. On 60 random magnets with small cells, in the DFT code but with smearing, older PAW data and coarser k-meshes, the spin–orbit part in its multicollinear form, which we trust less, differed from the projected form's by a median of 21%, and had the other sign for 6."}, "notes": ["The anisotropy is for 0 K, and includes the dipolar energy. We haven't tested the orbital moments against measurements.", "An element's sites are numbered as they come in the structure.", "The remaining notes are on the crystal's structure and ground state.", "r²SCAN can give a metal moments that are too large, or that the real one lacks, and can choose the wrong order."], "values": {"anisotropy_constant_MJ_per_m3": -0.33, "anisotropy_energy_meV_per_magnetic_atom": -0.26, "easy_plane_at_right_angles_to": "c", "direction_is_clear_of_the_k_point_error": true, "field_that_turns_it_out_of_the_plane_T": 2.9, "spin_magnetisation_T": 0.29, "orbital_moments_μB": {"spins along c": {"Co": 0.076, "Rh2": 0.013}, "spins along a": {"Co": 0.072, "Rh2": 0.014}}}, "structure": {"cell": {"a": 9.312, "c": 2.901}, "sites": [["Mg", "4g", 0.1761, 0.6761, 0], ["Co", "2a", 0, 0, 0], ["Rh", "2c", 0, 0.5, 0.5], ["Rh", "8j", 0.0712, 0.2151, 0.5], ["B", "4g", 0.3734, 0.8734, 0]], "relaxed_in": "r²SCAN", "starting_structure": "a calculated one from the Materials Cloud three-dimensional crystals database, as copied in the data set Massive Atomic Diversity"}, "ground_state": {"method": "r²SCAN", "program": "dft", "energy_above_hull_meV_per_atom": 0, "magnetic_order": "ferromagnetic"}, "notes_on_the_results": {"notes": ["Spin–orbit coupling is added to the collinear state by second variation. In r²SCAN the spin moments within atomic spheres are Co 2.31, Rh1 0.05, Rh2 0.21 μB.", "The spins lie in the plane at right angles to c. Along c they cost 0.259 meV per magnetic atom more, so K = −0.330 MJ/m³, to within about 0.042 from the k-points and how they are summed.", "In meV per magnetic atom, the energy along a less that along c is made of −0.239 from spin–orbit coupling in second variation with smearing, −0.056 from removing the smearing and +0.036 from the dipolar fields between the atoms (without a sample's shape). Half the change in each element's spin–orbit energy is Mg +0.000, Co +0.241, Rh −0.461, B +0.000. That splits what two elements cause together equally between them, and would add up to the first part if second order were exact.", "Orbital moments are means over a site's atoms, projected on orthogonalised (Löwdin) atomic orbitals, in second variation, and positive where parallel to the atom's spin.", "As a magnet it has no easy axis, and so no magnetic hardness.", "The dipolar part is summed over the spin density of the run without spin–orbit coupling. It leaves out each atom's field on itself, taking an atom to be all the points that lie nearest to it. With touching spheres as the atoms, it would be +0.035 meV per magnetic atom, in place of +0.036.", "In its projected form, r²SCAN sees the spin density only along the direction that is being tested, so a tilt of the spins away from that direction has no exchange field. Symmetry lets the spins cant when they lie along some of these directions. The projected form leaves out the energy of that canting, which can exceed the whole anisotropy, and reverse its sign.", "The finest k-mesh has 1,296 points. The directions' energies are summed on it by tetrahedra, which have no smearing but converge more slowly with the k-mesh. The density, the spin and orbital moments and the elements' shares have a Gaussian smearing of 0.1 eV. The PAW data and the cutoff, of 561 eV, are the defaults of the DFT code."]}, "run_times": {"this_property": ["r²SCAN single point (20 atoms, 162 k-points, spin-polarised): 54 s on 8 vCPUs (Intel Xeon).", "NumPy and SciPy, dipolar sum over the spin density: 12 s on 8 vCPUs (Intel Xeon).", "r²SCAN single point with force-theorem magnetic anisotropy, continued from the converged state (20 atoms, 162 k-points, 1,296-point k-mesh for the non-self-consistent bands, spin-polarised): 7.0 min on 8 vCPUs (Intel Xeon).", "Together these used 64 vCPU-minutes."]}}